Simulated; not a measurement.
{"series": "Cr adatoms at steps of Hf", "what_changes": "the step", "about": "These values are gathered from the members' own records, and the series may have further members that aren't given here. A pair of members is compared in the methods that have both. The methods disagree on it if two put it in opposite orders, each by more than any stated margin, and it's otherwise too close to tell if one is within that margin. Signs are counted likewise. A percentage is null where the mean size is within the margin. Agreement between methods doesn't show that they're right.", "quantities": [{"quantity": "barrier for hopping along the step's foot, in eV", "methods_and_checks": ["Plane-wave PAW in the DFT code. Sites and paths were searched on a learned potential that was corrected to each member's first method, and were converged in every semilocal one, while any hybrid's values are single points. The steps lie only four to six rows apart, and wider terraces weren't tried. That, the slab's thinness and its k-mesh can each move a small value by a large part of itself. A barrier for hopping is the highest saddle on the lowest route that was found from the adatom's lowest site to a copy of it, less that site's energy. Against 5 measured barriers along steps, r²SCAN+rVV10's median error is 35% (0.27 eV), and against 10 measured Ehrlich–Schwoebel barriers it is 0.15 eV (120% of their mean size), with 0.68 eV the worst. PBEsol's are 39% and 136%, and RPBE's 30% and 98%. Always guessing the median measured value would err by 18% and 0.05 eV (44%), so both miss our marks. It was noticed afterwards that one measured descent probably counts from a trap at the step's brink. Counted so, r²SCAN+rVV10's median error falls to 0.10 eV (85%), which still misses. Real steps have kinks, at which descent can be easier."], "members": [{"member": "a B step (with a triangular microfacet) of Hf(0001)", "note": "Its own record lists a doubt.", "PBEsol": 0.126, "r²SCAN+rVV10": 0.25, "RPBE": 0.206}, {"member": "an A step (with a square microfacet) of Hf(0001)", "note": "Its own record lists a doubt.", "PBEsol": 0.397, "r²SCAN+rVV10": 0.302, "RPBE": 0.303}], "agreement": {"margin": 0.02, "all methods": {"on_each_member's_sign": {"agree": 2, "disagree": 0}, "on_each_pair's_order": {"agree": 1, "disagree": 0}}, "r²SCAN+rVV10 against PBEsol": {"on_each_member's_sign": {"agree": 2, "disagree": 0}, "on_each_pair's_order": {"agree": 1, "disagree": 0}, "mean_difference": 0.0145, "mean_absolute_difference_as_percent_of_the_mean_size": 41.9, "mean_absolute_difference_in_changes_between_members_as_percent_of_their_mean_size": 80.8}, "RPBE against PBEsol": {"on_each_member's_sign": {"agree": 2, "disagree": 0}, "on_each_pair's_order": {"agree": 1, "disagree": 0}, "mean_difference": -0.007, "mean_absolute_difference_as_percent_of_the_mean_size": 33.3, "mean_absolute_difference_in_changes_between_members_as_percent_of_their_mean_size": 64.2}}}, {"quantity": "Ehrlich–Schwoebel barrier, by a hop, in eV", "methods_and_checks": ["Plane-wave PAW in the DFT code. Sites and paths were searched on a learned potential that was corrected to each member's first method, and were converged in every semilocal one, while any hybrid's values are single points. The steps lie only four to six rows apart, and wider terraces weren't tried. That, the slab's thinness and its k-mesh can each move a small value by a large part of itself. An Ehrlich–Schwoebel barrier is the descent's saddle less that of the terrace's hop. Against 5 measured barriers along steps, r²SCAN+rVV10's median error is 35% (0.27 eV), and against 10 measured Ehrlich–Schwoebel barriers it is 0.15 eV (120% of their mean size), with 0.68 eV the worst. PBEsol's are 39% and 136%, and RPBE's 30% and 98%. Always guessing the median measured value would err by 18% and 0.05 eV (44%), so both miss our marks. It was noticed afterwards that one measured descent probably counts from a trap at the step's brink. Counted so, r²SCAN+rVV10's median error falls to 0.10 eV (85%), which still misses. Real steps have kinks, at which descent can be easier."], "members": [{"member": "a B step (with a triangular microfacet) of Hf(0001)", "note": "Its own record lists a doubt.", "PBEsol": 1.089, "r²SCAN+rVV10": 1.179, "RPBE": 0.977}, {"member": "an A step (with a square microfacet) of Hf(0001)", "note": "Its own record lists a doubt.", "PBEsol": 1.062, "r²SCAN+rVV10": 1.051}], "agreement": {"margin": 0.02, "all methods": {"on_each_member's_sign": {"agree": 2, "disagree": 0}, "on_each_pair's_order": {"agree": 1, "disagree": 0}}, "r²SCAN+rVV10 against PBEsol": {"on_each_member's_sign": {"agree": 2, "disagree": 0}, "on_each_pair's_order": {"agree": 1, "disagree": 0}, "mean_difference": 0.0395, "mean_absolute_difference_as_percent_of_the_mean_size": 4.7, "mean_absolute_difference_in_changes_between_members_as_percent_of_their_mean_size": 374.1}}}, {"quantity": "Ehrlich–Schwoebel barrier, by exchange, in eV", "methods_and_checks": ["Plane-wave PAW in the DFT code. Sites and paths were searched on a learned potential that was corrected to each member's first method, and were converged in every semilocal one, while any hybrid's values are single points. The steps lie only four to six rows apart, and wider terraces weren't tried. That, the slab's thinness and its k-mesh can each move a small value by a large part of itself. An Ehrlich–Schwoebel barrier is the descent's saddle less that of the terrace's hop. Against 5 measured barriers along steps, r²SCAN+rVV10's median error is 35% (0.27 eV), and against 10 measured Ehrlich–Schwoebel barriers it is 0.15 eV (120% of their mean size), with 0.68 eV the worst. PBEsol's are 39% and 136%, and RPBE's 30% and 98%. Always guessing the median measured value would err by 18% and 0.05 eV (44%), so both miss our marks. It was noticed afterwards that one measured descent probably counts from a trap at the step's brink. Counted so, r²SCAN+rVV10's median error falls to 0.10 eV (85%), which still misses. Real steps have kinks, at which descent can be easier."], "members": [{"member": "a B step (with a triangular microfacet) of Hf(0001)", "note": "Its own record lists a doubt.", "PBEsol": 0.482, "r²SCAN+rVV10": 0.75, "RPBE": 0.666}, {"member": "an A step (with a square microfacet) of Hf(0001)", "note": "Its own record lists a doubt.", "PBEsol": 0.698, "r²SCAN+rVV10": 1.049, "RPBE": 1.025}], "agreement": {"margin": 0.02, "all methods": {"on_each_member's_sign": {"agree": 2, "disagree": 0}, "on_each_pair's_order": {"agree": 1, "disagree": 0}}, "r²SCAN+rVV10 against PBEsol": {"on_each_member's_sign": {"agree": 2, "disagree": 0}, "on_each_pair's_order": {"agree": 1, "disagree": 0}, "mean_difference": 0.309, "mean_absolute_difference_as_percent_of_the_mean_size": 52.5, "mean_absolute_difference_in_changes_between_members_as_percent_of_their_mean_size": 38.4}, "RPBE against PBEsol": {"on_each_member's_sign": {"agree": 2, "disagree": 0}, "on_each_pair's_order": {"agree": 1, "disagree": 0}, "mean_difference": 0.256, "mean_absolute_difference_as_percent_of_the_mean_size": 43.3, "mean_absolute_difference_in_changes_between_members_as_percent_of_their_mean_size": 66.2}}}, {"quantity": "energy at the step's foot, from the terrace, in eV", "methods_and_checks": ["Plane-wave PAW in the DFT code. Sites and paths were searched on a learned potential that was corrected to each member's first method, and were converged in every semilocal one, while any hybrid's values are single points. The steps lie only four to six rows apart, and wider terraces weren't tried. That, the slab's thinness and its k-mesh can each move a small value by a large part of itself. It is negative where the step's foot binds the adatom more strongly than the terrace does. It wasn't checked against measurements."], "members": [{"member": "a B step (with a triangular microfacet) of Hf(0001)", "note": "Its own record lists a doubt.", "PBEsol": -0.674, "r²SCAN+rVV10": -0.481, "RPBE": -0.467}, {"member": "an A step (with a square microfacet) of Hf(0001)", "note": "Its own record lists a doubt.", "PBEsol": -0.618, "r²SCAN+rVV10": -0.54, "RPBE": -0.449}], "agreement": {"margin": 0.02, "all methods": {"on_each_member's_sign": {"agree": 2, "disagree": 0}, "on_each_pair's_order": {"agree": 0, "disagree": 1}}, "r²SCAN+rVV10 against PBEsol": {"on_each_member's_sign": {"agree": 2, "disagree": 0}, "on_each_pair's_order": {"agree": 0, "disagree": 1}, "mean_difference": 0.136, "mean_absolute_difference_as_percent_of_the_mean_size": 21.0, "mean_absolute_difference_in_changes_between_members_as_percent_of_their_mean_size": 205.4}, "RPBE against PBEsol": {"on_each_member's_sign": {"agree": 2, "disagree": 0}, "on_each_pair's_order": {"agree": 0, "disagree": 0, "too_close_to_tell": 1}, "mean_difference": 0.188, "mean_absolute_difference_as_percent_of_the_mean_size": 29.1, "mean_absolute_difference_in_changes_between_members_as_percent_of_their_mean_size": 67.9}}}, {"quantity": "adsorption energy at the step's foot, in eV", "methods_and_checks": ["Plane-wave PAW in the DFT code. Sites and paths were searched on a learned potential that was corrected to each member's first method, and were converged in every semilocal one, while any hybrid's values are single points. The steps lie only four to six rows apart, and wider terraces weren't tried. That, the slab's thinness and its k-mesh can each move a small value by a large part of itself. An adsorption energy is from the clean slab and the free atom, and is negative where the atom binds. Against 26 measured adsorption energies of metal atoms, nearly all on metals, r²SCAN+rVV10's median error is 26% (0.53 eV; always guessing the measured median gives 15%), and it binds too strongly in 21. That misses our mark of 10%."], "members": [{"member": "a B step (with a triangular microfacet) of Hf(0001)", "note": "Its own record lists a doubt.", "PBEsol": -3.767, "r²SCAN+rVV10": -3.445, "RPBE": -3.067}, {"member": "an A step (with a square microfacet) of Hf(0001)", "note": "Its own record lists a doubt.", "PBEsol": -3.713, "r²SCAN+rVV10": -3.483, "RPBE": -3.024}], "agreement": {"margin": 0.02, "all methods": {"on_each_member's_sign": {"agree": 2, "disagree": 0}, "on_each_pair's_order": {"agree": 0, "disagree": 1}}, "r²SCAN+rVV10 against PBEsol": {"on_each_member's_sign": {"agree": 2, "disagree": 0}, "on_each_pair's_order": {"agree": 0, "disagree": 1}, "mean_difference": 0.276, "mean_absolute_difference_as_percent_of_the_mean_size": 7.4, "mean_absolute_difference_in_changes_between_members_as_percent_of_their_mean_size": 170.4}, "RPBE against PBEsol": {"on_each_member's_sign": {"agree": 2, "disagree": 0}, "on_each_pair's_order": {"agree": 1, "disagree": 0}, "mean_difference": 0.694, "mean_absolute_difference_as_percent_of_the_mean_size": 18.6, "mean_absolute_difference_in_changes_between_members_as_percent_of_their_mean_size": 20.4}}}]}